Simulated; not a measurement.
{"formula": "Cu3MnO6", "space_group": "P2_1/c", "property": "magnetic moments under pressure", "method": {"name": "r²SCAN+U (U = 1.7 eV on Mn), from cells of slightly less and more volume with the shape and atoms relaxed, at 0 K", "program": "dft", "known_error": "In our tests of r²SCAN on three strongly magnetic metals, the net moment's fall with pressure was within 12% of the measured one in two of them, but three times too small in YFe₂, and in 29 crystals whose d ln m/d ln V was 1 or more, another meta-GGA found no magnetic order in half, and typically differed by a factor of two in the rest."}, "notes": ["The remaining notes are on the crystal's structure and ground state.", "r²SCAN binds monovalent Cu in oxides too weakly against divalent Cu and the metal, by about 0.1 eV for each Cu atom in our test against measurement. So it makes Cu₂O unstable against CuO and Cu, though the real one is stable.", "r²SCAN+U can choose the wrong magnetic order, or give one to a crystal that really has none."], "caution": "The crystal's structure or ground state is in some doubt; see the notes after the results.", "structure": {"cell": {"a": 4.699, "b": 4.863, "c": 9.742, "beta": 120.35}, "sites": [["Cu", "2a", 0, 0, 0], ["Cu", "4e", 0.2002, 0.0725, 0.7043], ["Mn", "2d", 0.5, 0, 0.5], ["O", "4e", 0.1048, 0.1929, 0.4289], ["O", "4e", 0.1925, 0.701, 0.3995], ["O", "4e", 0.4469, 0.1023, 0.2979]], "relaxed_in": "r²SCAN+U (U = 1.7 eV on Mn)", "starting_structure": "a calculated one from the Open Quantum Materials Database"}, "values": {"log_moment_slope_with_log_volume": 0.14, "hydrostatic_bulk_modulus_GPa": 148}, "ground_state": {"method": "r²SCAN+U", "program": "dft", "energy_above_hull_meV_per_atom": 105, "magnetic_order": "antiferromagnetic"}, "notes_on_the_results": {"notes": ["With 2% less and more volume (steps of 0.02 in ln V), and the shape and atoms relaxed, in the same magnetic order, the pressure changes by +3.12 and −2.78 GPa, which is a bulk modulus of 148 GPa. Each 1% of volume changes a by 0.25%, b by 0.13% and c by 0.62%, and the angles too.", "The integral of the spin density's size, which is 0.42 μB per atom, changes by −0.30% when squeezed and by +0.27% when stretched, so d ln m/d ln V is 0.14.", "The remaining notes are on the crystal's structure and ground state.", "Another structure of this formula, one from Alexandria in space group Cmmm, lies 25 meV per atom below the crystal.", "The crystal comes out as a metal with its U, which suits insulators: a U favours moments, and an order of charges or orbitals that would open a gap can be missed."]}, "run_times": {"this_property": ["r²SCAN+U relaxation in a fixed cell, 7 runs (40 atoms, 210 k-points, spin-polarised): from 1.9 min (1 step) to 5.1 min (5 steps) on 16 vCPUs, summing to 23 min."]}}